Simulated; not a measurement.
{"formula": "Ce7IrBr12", "space_group": "R-3", "property": "relaxed structure and formation energy", "method": {"name": "r²SCAN+U (U = 1 eV on Ce)", "program": "dft", "known_error": "On oxides and halides of Ce and uranium in our tests, it missed measured formation enthalpies by 0.04 eV per atom on average. Its competing phases and elements may have used any of our builds. Put on one zero, their energies agreed within 0.13 meV per atom in nine of ten, but about one magnetic run in fifty ended in another state."}, "notes": ["A learned potential took the relaxation's first steps, and DFT finished it. No distortion of lower symmetry was looked for, except any that an order of spins or orbitals brings, so the crystal may be unstable against one.", "The hull is built from a list of measured and predicted phases of these elements, in the same method. Most of those were relaxed by a learned potential and then loosely by DFT, which in a few left the potential's cell as it was.", "The energies of the metals with a U, and of O₂, F₂ and Cl₂, each have a shift that is fitted to measured formation enthalpies.", "The states at the Fermi level are averaged over about 0.1 eV.", "A label such as Ce1 counts that element's sites, in the structure's order.", "The formation energy is relative to Ce's fitted energy, fcc Ir and solid Br₂.", "Our list of phases has no other structure of this formula, so none was compared.", "The electrons with a U may settle in several states, and this is the lowest that a search found in this cell. The moment on Ce is the spin alone, without the orbital moment, which opposes the spin and is usually larger.", "r²SCAN+U can choose the wrong magnetic order, or give one to a crystal that really has none."], "caution": "Some of these results are doubtful; see the notes after them.", "values": {"formation_energy_eV_per_atom": -1.979, "energy_above_hull_meV_per_atom": 6, "band_gap_eV": 0.0, "states_at_fermi_level_per_eV_per_atom": 0.51, "unenhanced_sommerfeld_coefficient_mJ_per_K2_per_mol_of_atoms": 1.21, "density_g_per_cm3": 4.75, "volume_Å3_per_atom": 37.28, "magnetic_order": "ferrimagnetic", "kind_of_order_is_decided_in_this_method": false, "net_moment_μB_per_formula_unit": 3.98, "dimensions_of_bonding": 3, "is_polar": false, "nearest_neighbours_Å": {"Ce–Ir": 2.82, "Ce–Br": 3.01}, "neighbours": {"Ce1": "6 Br at 3.01 Å [CeBr₆ octahedron, angles 86 to 94°]", "Ce2": "1 Ir at 2.82 Å and 5 Br at 3.03 to 3.19 Å", "Ir": "6 Ce at 2.82 Å [octahedron]", "Br1": "3 Ce (2 at 3.03 and 1 at 3.19 Å)", "Br2": "3 Ce (1 at 3.01, 1 at 3.08 and 1 at 3.12 Å)"}, "shortest_distances_of_other_pairs_Å": {"Ce–Ce": 3.96}, "lowest_mixture_of_other_formulas": [{"formula": "Ce6IrBr10", "space_group": "P-1", "share_of_atoms": 0.85, "formation_energy_eV_per_atom": -1.973, "structure_is_by_analogy": true}, {"formula": "CeBr2", "space_group": "P6_3/mmc", "share_of_atoms": 0.15, "formation_energy_eV_per_atom": -2.057, "structure_is_by_analogy": true}], "energy_above_that_mixture_meV_per_atom": 6}, "structure": {"cell": {"a": 15.318, "c": 11.007}, "sites": [["Ce", "3a", 0, 0, 0], ["Ce", "18f", 0.039, 0.1666, 0.3539], ["Ir", "3b", 0, 0, 0.5], ["Br", "18f", 0.0213, 0.5843, 0.1552], ["Br", "18f", 0.0422, 0.1715, 0.831]], "relaxed_in": "r²SCAN+U (U = 1 eV on Ce)", "before_relaxation": {"source": "a calculated one from the Alexandria database", "space_group": "R-3", "cell": {"a": 15.394, "c": 10.281}, "sites": [["Ce", "3a", 0, 0, 0], ["Ce", "18f", 0.0412, 0.1648, 0.3406], ["Ir", "3b", 0, 0, 0.5], ["Br", "18f", 0.0258, 0.5849, 0.1599], ["Br", "18f", 0.0464, 0.1816, 0.8409]]}}, "notes_on_the_results": {"notes": ["Through its 6 Br, Ce1 shares edges with 6 Ce. Through its 5 Br, Ce2 shares edges with 2 Ce, and corners with 6 Ce (Ce–Br–Ce 80 to 178°). That count leaves out Ir.", "The magnetic order is undecided, since the lowest states are too close to rank with confidence.", "In its magnetic order, a distortion strains the crystal by up to 0.6% and shifts atoms by up to 0.04 Å, which is averaged out in the structure that is given.", "Occupations of the f shells' natural orbitals, out of 1 for each spin, with U = 1 eV on Ce: Ce1, majority 0.99, 0.44, 0.02 × 2, 0.00 × 3 and minority 0.01 × 3, 0.00 × 4; Ce2, majority 0.99, 0.05, 0.04, 0.03, 0.01 × 2, 0.00 and minority 0.02 × 3, 0.01 × 2, 0.00 × 2.", "A further run with spin–orbit coupling didn't finish.", "The crystal comes out as a metal with its U, which suits insulators: a U favours moments, and an order of charges or orbitals that would open a gap can be missed."]}, "run_times": {"relaxation_and_ground_state": ["The learned potential PET-MAD, first guess at the structure, which DFT may not use (20 atoms): 17 s on 4 vCPUs (AMD EPYC).", "r²SCAN+U single point, with its SCF unconverged, 6 runs (spin-polarised): from 2.9 min (20 atoms, 3×3×3 k-mesh) to 21 min (20 atoms, 162 k-points) on 16 vCPUs, summing to 58 min.", "r²SCAN+U single point, 24 runs: from 42 s (20 atoms, 54 k-points, spin-polarised, light settings) to 56 min (40 atoms, 3×3×3 k-mesh, spin-polarised, light settings) on 16 vCPUs, summing to 5.5 h.", "r²SCAN+U single point, 4 runs (spin-polarised): from 12 min (40 atoms, 32 k-points, light settings) to 95 min (20 atoms, 162 k-points) on 32 vCPUs (Intel Xeon), summing to 3.4 h.", "r²SCAN+U single point, 2 runs (20 atoms, 8 k-points, spin-polarised, light settings): 15 to 16 min each on 4 vCPUs (Intel Xeon).", "r²SCAN+U search for the lowest filling of the orbitals, 3 runs (20 atoms, spin-polarised, light settings): from 6.5 min (4 k-points) to 33 min (8 k-points) on 4 vCPUs (Intel Xeon), summing to 55 min.", "r²SCAN+U relaxation, 3 runs (spin-polarised): from 14 min (20 atoms, 4×4×4 k-mesh, 7 steps) to 37 min (40 atoms, 81 k-points, 4 steps) on 16 vCPUs (Intel Xeon), summing to 71 min.", "r²SCAN+U relaxation, 5 runs (20 atoms, spin-polarised): from 64 min (4×4×4 k-mesh, 14 steps) to 3.0 h (162 k-points, 9 steps) on 32 vCPUs (Intel Xeon), summing to 9.9 h.", "r²SCAN+U relaxation, with its SCF unconverged, 5 runs (20 atoms, spin-polarised): from 8.2 min (4×4×4 k-mesh) to 43 min (162 k-points) on 16 vCPUs (Intel Xeon), summing to 2.0 h.", "r²SCAN+U single point with band energies, with its SCF unconverged, 2 runs (20 atoms, 162 k-points, spin-polarised): 34 min (bands at 52 k-points) and 41 min (bands at 202 k-points) on 16 vCPUs (Intel Xeon).", "r²SCAN+U single point with band energies, 2 runs (20 atoms, 162 k-points, spin-polarised): 21 min (bands at 52 k-points) and 26 min (bands at 202 k-points) on 16 vCPUs (Intel Xeon).", "r²SCAN+U single point with density of states, with its SCF unconverged (20 atoms, 3×3×3 k-mesh, 6×6×6 k-mesh for the density of states, spin-polarised): 3.5 min on 16 vCPUs (Intel Xeon).", "r²SCAN+U single point with density of states (20 atoms, 3×3×3 k-mesh, 6×6×6 k-mesh for the density of states, spin-polarised): 31 min on 32 vCPUs (Intel Xeon).", "r²SCAN+U+SOC single point with density of states, with its SCF unconverged (20 atoms, 3×3×3 k-mesh, 6×6×6 k-mesh for the density of states): 2.7 h on 16 vCPUs (Intel Xeon).", "r²SCAN+U+SOC single point with density of states, unfinished (20 atoms, 3×3×3 k-mesh, 6×6×6 k-mesh for the density of states): 5.0 h on 32 vCPUs (Intel Xeon).", "Together these used 841 vCPU-hours."]}}